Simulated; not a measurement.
{"formula": "Sr2ScPd7P3", "space_group": "I-4m2", "property": "Bader charges", "method": {"name": "r²SCAN, with Bader's analysis of the density", "program": "our DFT code", "known_error": "In our tests on over 100 crystals, our DFT code's and VASP's mean charges of an element differed by 0.01 e in the median, and by about 0.3 e at most, in perchlorates, where our DFT code's match a calculation with all the electrons."}, "notes": ["Sites are numbered by element in the order of the structure's list, and are given only where an element's atoms differ by 0.05 e or more.", "A Bader charge is not an oxidation state: in a salt it's usually smaller, and in an alloy it also counts how the atoms share the space.", "Our own script averages the atoms' charges, and gives any maximum of the density on a bond between two like atoms of a non-metal or metalloid to those atoms.", "Electrons between the atoms, as in an electride, count as an atom's unless the density has a maximum there."], "values": {"mean_charges_e": {"Sr": 1.41, "Sc": 1.68, "Pd": -0.42, "P": -0.51}, "charges_of_unlike_sites_e": {"Pd1": -0.52, "Pd2": -0.41, "Pd3": -0.41, "Pd4": -0.41, "P1": -0.59, "P2": -0.47}, "mean_basin_volumes_Å3": {"Sr": 16.8, "Sc": 10.2, "Pd": 19.2, "P": 17.9}}, "structure": {"cell": {"a": 4.159, "c": 26.859}, "sites": [["Sr", "4e", 0, 0, 0.1648], ["Sc", "2a", 0, 0, 0], ["Pd", "2b", 0, 0, 0.5], ["Pd", "4e", 0, 0, 0.2916], ["Pd", "4f", 0, 0.5, 0.0701], ["Pd", "4f", 0, 0.5, 0.5712], ["P", "2c", 0, 0.5, 0.25], ["P", "4e", 0, 0, 0.3815]], "relaxed_in": "r²SCAN", "starting_structure": "a calculated one, made by putting other elements into a structure from the Materials Project or the Crystallography Open Database and relaxing it with the learned potential PET-OMat"}, "ground_state": {"method": "r²SCAN", "program": "our DFT code", "energy_above_hull_meV_per_atom": 15, "magnetic_order": "none"}, "run_times": {"this_property": ["Our DFT code, r²SCAN single point with Bader charges (13 atoms, 400 k-points): 48 s on 4 vCPUs (AMD EPYC)."]}}